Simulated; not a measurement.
{"formula": "AgAuTeS3", "space_group": "P2_1/m", "property": "Mössbauer parameters", "of": {"nucleus": "197Au"}, "method": {"name": "r²SCAN", "program": "dft", "known_error": "Those of linear gold(I) were 11 to 38% too small, and those of square-planar gold(III) up to 1.9 mm/s off, most of all where the measured one is near zero."}, "notes": ["Spin–orbit coupling is left out, which can move the gradients at and beside Au and Te. In our tests it moved some heavy elements' by next to nothing, and Bi's in Bi₂Se₃ by over half.", "The remaining notes are on the crystal's structure and ground state.", "The ground state's two gaps alone don't show whether spin–orbit coupling has inverted the bands.", "r²SCAN puts Cu's and Ag's filled d levels too high, so such a compound's gap is typically 0.6 to 1.1 eV too narrow, and can close."], "values": {"sites": {"Au": {"isomer_shift_mm_per_s": null, "quadrupole_splitting_mm_per_s": 2.82, "Vzz_1e21_V_per_m2": 26.5, "asymmetry": 0.15, "Vzz_axis": "at 89° to its shortest bond (to S)"}}}, "structure": {"cell": {"a": 4.466, "b": 7.578, "c": 8.287, "beta": 91.45}, "sites": [["Ag", "2e", 0.4898, 0.25, 0.6587], ["Au", "2a", 0, 0, 0], ["Te", "2e", 0.4426, 0.25, 0.3301], ["S", "2e", 0.2968, 0.25, 0.9411], ["S", "4f", 0.0979, 0.0067, 0.2849]], "relaxed_in": "r²SCAN", "starting_structure": "a calculated one, made by putting other elements into a structure from the Materials Project or the Crystallography Open Database and relaxing it with the learned potential PET-OMat"}, "ground_state": {"method": "r²SCAN", "program": "dft", "energy_above_hull_meV_per_atom": 18, "magnetic_order": "none"}, "notes_on_the_results": {"notes": ["The parameters are for atoms at rest. Velocities are for the γ ray of 77.3 keV. The splitting has the sign of eQVzz, for the ground level's tabulated quadrupole moment Q of +547 mb (Stone, IAEA, INDC(NDS)-0833, 2021).", "At Au the isomer shift comes out as +1.86 mm/s.", "By Löwdin's projections in the DFT code, Au's d orbitals hold 9.39 electrons, and dxy + dx²−y² − (dxz + dyz)/2 − dz² is −0.42, with z along the axis of Vzz. These counts move charge from anions to cations, so they compare only between sites with like neighbours, and to about 0.03 electron. A positive imbalance makes Vzz more positive, but uneven p orbitals, which aren't counted, often outweigh it.", "The isomer shift is against a source in Pt, from the density at the nucleus by a straight line that is fitted to the measured shifts of 12 sites. It misses those by nearly a fifth of their range, so the shift isn't given as a value."]}, "run_times": {"this_property": ["r²SCAN single point with electric field gradients (12 atoms, 672 k-points): 2.3 min on 4 vCPUs (Intel Xeon).", "r²SCAN single point with electric field gradients on a coarser k-mesh as a check (12 atoms, 320 k-points): 73 s on 4 vCPUs (Intel Xeon).", "r²SCAN single point (12 atoms, 320 k-points): 21 s on 16 vCPUs (AMD EPYC).", "Together these used 20 vCPU-minutes."]}}